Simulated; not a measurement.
{"formula": "K2NaNpF6", "space_group": "P2_1/c", "property": "band gap", "method": {"name": "HSE06, without phonons or spin–orbit coupling", "program": "dft", "known_error": "We have no test on such magnets, and in our tests on four magnetic dioxides of actinides HSE06 missed the measured gap by 0.3 eV on average."}, "notes": ["Spin–orbit coupling, which is left out, splits a partly filled f shell, and may change this gap markedly.", "The remaining notes are on the crystal's structure and ground state.", "A partly filled 5f shell has several states in r²SCAN, and a calculation can end in one that is up to 0.1 eV per atom above the lowest, with another gap and another ranking of the magnetic orders.", "The ground state's moments on neptunium are the spins alone, without the orbital moments that spin–orbit coupling brings. The real moments on neptunium, and their order, may be quite different, or they may vanish.", "r²SCAN puts the filled 5f levels of neptunium too high and the empty ones too low, so the real gap may be much wider than r²SCAN's, as it was by 1.5 to 2 eV in our tests of three dioxides.", "r²SCAN can choose the wrong magnetic order, or give one to a crystal that really has none."], "caution": "The crystal's structure or ground state is in some doubt; see the notes after the results.", "values": {"band_gap_eV": 2.87, "gap_type": "direct", "valence_top_at": "Γ", "conduction_bottom_at": "Γ", "least_direct_gap_eV": 2.87, "band_gap_with_spin_orbit_eV": null}, "structure": {"cell": {"a": 6.144, "b": 6.443, "c": 10.696, "beta": 124.69}, "sites": [["K", "4e", 0.2391, 0.0533, 0.7557], ["Na", "2a", 0, 0, 0], ["Np", "2d", 0.5, 0, 0.5], ["F", "4e", 0.1458, 0.2051, 0.4419], ["F", "4e", 0.2546, 0.7029, 0.4518], ["F", "4e", 0.3501, 0.0463, 0.2494]], "relaxed_in": "r²SCAN", "starting_structure": "a calculated one from the Alexandria database"}, "ground_state": {"method": "r²SCAN", "program": "dft", "energy_above_hull_meV_per_atom": 55, "band_gap_eV": 1.51, "band_gap_with_spin_orbit_eV": 1.16, "magnetic_order": "ferromagnetic", "kind_of_order_is_decided_in_this_method": false}, "notes_on_the_results": {"notes": ["Both edges belong to the majority spin.", "HSE06 with spin–orbit coupling isn't set up here for magnets. The change that the coupling makes in r²SCAN would leave a gap of 2.52 eV, but what it does to this partly filled shell there needn't hold in HSE06.", "The remaining notes are on the crystal's structure and ground state.", "The magnetic order is undecided, since the lowest states are too close to rank with confidence.", "The gap depends on the order: in r²SCAN and on the same k-points, another state, with opposed spins and no net moment, has a gap that is 0.07 eV wider."]}, "run_times": {"this_property": ["HSE06 single point with band energies (20 atoms, 24 k-points, bands at 4 k-points, spin-polarised): 11 min on 16 vCPUs (Intel Xeon).", "PBEsol+U single point, 2 runs (20 atoms, 8 k-points, spin-polarised): 29 to 59 s each on 4 vCPUs (Intel Xeon).", "PBEsol+U search for the lowest filling of the orbitals (20 atoms, 8 k-points, spin-polarised, light settings): 3.1 min on 4 vCPUs (Intel Xeon).", "HSE06 single point with band energies, with its SCF unconverged, 2 runs (20 atoms, 24 k-points, bands at 4 k-points, spin-polarised): 3.8 to 8.1 min each on 16 vCPUs (Intel Xeon).", "Together these used 6.5 vCPU-hours."]}}